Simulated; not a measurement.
{"formula": "C15H9BrCl2O", "space_group": "P2_1", "property": "orbital make-up of the electronic states", "method": {"name": "r²SCAN+rVV10, with Löwdin's projections of the states", "program": "our DFT code", "known_error": "In our tests on 61 crystals, our DFT code and VASP agreed within 0.05 eV on a centre and 1 point on a share nine times in ten, but another choice of orbitals often changes a share by 10 to 60% of itself, and typically moves a centre by 0.1 eV, or by 0.3 for an early metal's d and 0.7 for a metal's p."}, "notes": ["Our DFT code projects the states on free atoms' orbitals, made orthogonal by Löwdin's method, and our own script averages over energy, so counts and shares are approximate.", "A shell's centre is the mean energy of the middle 80% of its filled states, over all its element's atoms, and its marks are the means around their 10% and 90% points. Its count includes its share of the bonds, so a formally empty shell has one too.", "What a shell has below the lowest energy that is counted, as in the 2s bands of N, O and F, is left out, so its count can be short.", "Energies are from the valence-band top, and states are counted down to −12 eV. A shell may have gaps between its marks, so its centre is a mean and needn't be a level. Weight in a distant band can pull a mark far out, and the centre too.", "The shares of the highest filled and the lowest empty state are means over any states that are degenerate with them. Those within 0.3 eV can differ, since a flatter band nearby can outweigh that state.", "The rest of the states lies in shells that aren't named, such as most elements' outer s, or in no orbital, as between the atoms.", "These states are calculated without spin–orbit coupling, which would split Br 4p.", "The remaining notes are on the crystal's structure and ground state.", "In a crystal of molecules, the gap in r²SCAN+rVV10 was typically 35 to 45% narrower than by G₀W₀ in our tests."], "values": {"filled_shells": {"C 2p": {"electrons_per_atom": 2.7, "centre_eV": -4.85, "lower_mark_eV": -9.5, "upper_mark_eV": -1.0}, "H 1s": {"electrons_per_atom": 0.7, "centre_eV": -5.83, "lower_mark_eV": -9.9, "upper_mark_eV": -3.3}, "O 2p": {"electrons_per_atom": 4.6, "centre_eV": -3.18, "lower_mark_eV": -6.5, "upper_mark_eV": -0.5}, "Br 4p": {"electrons_per_atom": 5.0, "centre_eV": -2.31, "lower_mark_eV": -5.6, "upper_mark_eV": -0.9}, "Cl 3p": {"electrons_per_atom": 5.1, "centre_eV": -3.27, "lower_mark_eV": -6.6, "upper_mark_eV": -1.5}}, "shares_within_0.3_eV_of_the_valence_band_top_percent": {"C 2p": 69, "Br 4p": 15, "Cl 3p": 10, "O 2p": 5, "the rest": 1}, "shares_within_0.3_eV_of_the_conduction_band_bottom_percent": {"C 2p": 77, "O 2p": 15, "Cl 3p": 2, "Br 4p": 2, "the rest": 4}, "shares_of_the_highest_filled_state_percent": {"C 2p": 68, "Br 4p": 14, "Cl 3p": 9, "O 2p": 7, "the rest": 1}, "shares_of_the_lowest_empty_state_percent": {"C 2p": 77, "O 2p": 14, "Cl 3p": 3, "Br 4p": 2, "the rest": 4}}, "structure": {"cell": {"a": 7.495, "b": 9.741, "c": 9.564, "beta": 109.22}, "sites": [["C", "2a", 0.0001, 0, 0.2457], ["C", "2a", 0.0129, 0.1103, 0.1571], ["C", "2a", 0.0744, 0.0068, 0.399], ["C", "2a", 0.0993, 0.2306, 0.2225], ["C", "2a", 0.1545, 0.1291, 0.4631], ["C", "2a", 0.1688, 0.2432, 0.3775], ["C", "2a", 0.2525, 0.3643, 0.4604], ["C", "2a", 0.3145, 0.486, 0.428], ["C", "2a", 0.3364, 0.9166, 0.1052], ["C", "2a", 0.3504, 0.0133, 0.0028], ["C", "2a", 0.375, 0.597, 0.5399], ["C", "2a", 0.4307, 0.9393, 0.2547], ["C", "2a", 0.4483, 0.6535, 0.8046], ["C", "2a", 0.46, 0.131, 0.0459], ["C", "2a", 0.4619, 0.5585, 0.6989], ["H", "2a", 0.0418, 0.6009, 0.9624], ["H", "2a", 0.0718, 0.9178, 0.466], ["H", "2a", 0.11, 0.3151, 0.1527], ["H", "2a", 0.2103, 0.137, 0.5827], ["H", "2a", 0.2664, 0.3558, 0.5769], ["H", "2a", 0.247, 0.8273, 0.0693], ["H", "2a", 0.3667, 0.7462, 0.7678], ["H", "2a", 0.412, 0.8663, 0.3343], ["H", "2a", 0.4686, 0.205, 0.9639], ["O", "2a", 0.3549, 0.7179, 0.5036], ["Br", "2a", 0.3183, 0.5373, 0.2379], ["Cl", "2a", 0.1069, 0.3492, 0.8366], ["Cl", "2a", 0.2183, 0.9907, 0.8179]], "relaxed_in": "r²SCAN+rVV10", "starting_structure": "a measured one from the Crystallography Open Database"}, "ground_state": {"method": "r²SCAN+rVV10", "program": "our DFT code", "energy_above_hull_meV_per_atom": 240, "magnetic_order": "none"}, "run_times": {"this_property": ["Our DFT code, r²SCAN+rVV10 single point with density of states (56 atoms, 36 k-points, 288-point k-mesh for the density of states): 4.6 min on 16 vCPUs (Intel Xeon)."]}}